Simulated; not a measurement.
{"property": "hyperfine couplings of a paramagnetic defect, as ESR and ENDOR would see them", "host": "Hf₀.₅Zr₀.₅O₂ in hafnia's polar orthorhombic form, with Hf and Zr in alternate (001) planes", "formula": "HfZrO4", "defect": "Al on a site of Hf next to C on a site of O", "symbol": "Al_Hf–C_O", "charge": 0, "spin_S": "1/2", "lies_on": "site 2 of O's 4 kinds (2 Hf and 1 Zr at a mean 2.11 Å in the crystal)", "method": "Every coupling is calculated by DFT, and not measured, in the plane-wave PAW program VASP 6.6.1 (a patched build), with the tensors as in Szász, Hornos, Marsman and Gali (Phys. Rev. B 88, 075202). Each is under its method's name: the screened hybrid HSE06; DD-PBE0, an unscreened hybrid with a share of 1/ε∞ = 0.205 of exact exchange (with ε∞ from r²SCAN in our DFT code); the meta-GGA r²SCAN; or the GGA PBEsol. With less exact exchange a trapped carrier tends to spread further. The cell has 144 sites, on r²SCAN's lattice from our DFT code, with the Γ point alone, a cutoff of 400 eV and the PAW files Al_GW, C, Hf_sv, O and Zr_sv_GW. The starting structure and the spin came from an earlier search over sites, shapes and spins, in r²SCAN and HSE06 in our DFT code. HSE06 relaxed it at that spin, aiming at forces under 0.05 eV/Å. Each method was then made self-consistent at that one structure and spin, from HSE06's orbitals. The contact term includes VASP's perturbative term for the core's polarisation at C and O, which VASP finds with a GGA's potential in every method. It leaves out the frozen core's polarisation at Al, Hf and Zr. No quadrupole coupling is given for Hf, as the field gradient there depends too much on the PAW file or on spin–orbit coupling. The calculation is scalar-relativistic, with no spin–orbit coupling, and so has no g shift and no orbital term. It has no vibrations either. Nuclear spins, moments and abundances are from EasySpin's table, after Stone (IAEA INDC(NDS)-0658 and 0650).", "lab_check": "For nuclei other than transition-metal guests' own, the method passed its check against 73 measured couplings of 45 centres: HSE06's median error in a coupling's size was 7%, with 65 within 30%. DD-PBE0's was 7%, r²SCAN's 10% and PBEsol's 19%. HSE06's median error in 16 measured quadrupole couplings' sizes was 8%, and 58 of 71 centres had the point group of their source's model. Signs weren't checked, and many of the measured values were read from abstracts or from others' tables. Another 8 measured centres have no finished calculation.", "known_error": "In tests in HSE06 on a few centres, the largest coupling of the atom with the most spin changed by up to 7% in a cell twice as large (5 centres, in SiC, AlN, Si₃N₄ and HfO₂), by up to 3% with a higher cutoff and finer grids (9 centres), and by under 1% when relaxed further (10). In the first two of those tests, weaker couplings changed by up to 11% and 6%. All of those were at the Γ point. For five more centres in smaller cells of InGaZnO₄, In₂O₃ and ZnO, three of them at a mean-value point, the higher cutoff and finer grids changed none by over 4%. In narrower gaps the spin reaches further, and the errors are larger: for Se⁺ in Si, in PBEsol, 512 sites on a mesh changed the nearest Si's coupling by about 20%, and a weaker one by over a factor of two. Each PAW file was tested on a few small radicals or free ions, against all-electron X2C in PySCF in the same functional, with the coupling's operator by our own code. Each isotope below has VASP's error in a for the worst test with s-like spin, and for the worst with pure p or d spin, whose a comes from polarisation alone, where there was such a test. Those errors are percentages of the all-electron HSE06 value, and a positive one lies on the side away from zero. With p or d spin, much of r²SCAN's and PBEsol's difference from HSE06 in a is this error in the core's treatment, so b and the atoms' spins compare the functionals more fairly. The field gradients weren't tested in that way. Quadrupole couplings of B, Zn, Ga, Ge and In may be somewhat off. Searching 61 defects again, with three times the random moves, found a lower state at 7 of their 183 stable charges (4%).", "definitions": "Couplings are for H = S·A·I, with the state's whole spin S, and include the sign of the isotope's magnetic moment. The isotropic part a is the contact term. The axial part b is half of the dipolar principal value of largest size, so an axial tensor has a + 2b along its axis and a − b across it. At g = 2, 28.0 MHz splits a line by 1 mT. Vzz is the electric field gradient's principal value of largest size, and η is |Vxx − Vyy|/|Vzz|. In the methods other than HSE06, b and Vzz are from the principal values whose axes lie nearest to HSE06's. An atom's spin is the net spin, in electrons, of all the space that is nearer to it than to any other atom, so a vacancy's is shared among its neighbours. The parts by angular momentum are those within its PAW sphere, which misses much of a diffuse orbital and can take in some of a neighbour's. Places are in Å from the defect's middle. They and the axes are in the Cartesian frame of the primitive cell below. A small v is a vacancy.", "notes": ["The quadrupole coupling of Al may be somewhat too small, through its PAW file.", "A small a of Zr is rough, and wasn't used in finding the point group. The couplings were calculated with VASP's fine grid doubled. "], "structure_in_HSE06": {"in_words": "One C lies between the sites, with 1 O at 1.47 Å, 1 Al at 1.93 Å and 1 Zr at 2.31 Å. One Al lies 0.66 Å from a 7-fold site of Hf, with 3 O at 1.77 to 1.85 Å and 1 C at 1.93 Å. A 3-fold site of O is empty, 1.04 Å from the C and 2.37 Å from the Al. Those two atoms are 1.93 Å apart.", "atoms_as_element_x_y_z_spin": ["C 0.34 0.29 -0.49 0.75", "Al 0.26 -1.01 0.93 0.01", "O 1.80 0.30 -0.64 0.06", "O -1.09 -1.97 1.55 0.00", "O 0.81 -0.01 2.33 0.02", "O 1.51 -2.24 1.51 0.00", "Zr 0.07 1.70 -2.31 0.00", "Hf -2.43 1.78 0.34 0.01", "O -1.29 2.92 -0.96 0.01", "O -3.11 0.06 -0.44 0.00", "O -1.76 0.71 2.02 0.01", "O 1.47 -2.41 -1.07 0.01", "O 0.90 0.06 -3.17 0.03", "O 1.35 2.83 -1.00 0.01", "O -1.74 0.72 -2.98 0.00", "O -1.43 -2.13 -1.08 0.02"]}, "spin_on_all_atoms_by_element": {"HSE06": {"Al": 0.01, "C": 0.75, "Hf": 0.02, "O": 0.2, "Zr": 0.02}, "DD-PBE0": {"Al": 0.01, "C": 0.75, "Hf": 0.02, "O": 0.2, "Zr": 0.02}, "r²SCAN": {"Al": 0.01, "C": 0.75, "Hf": 0.02, "O": 0.21, "Zr": 0.02}, "PBEsol": {"Al": 0.01, "C": 0.69, "Hf": 0.02, "O": 0.23, "Zr": 0.04}}, "isotopes": {"¹³C": {"I": "1/2", "γ/2π_MHz/T": 10.708, "natural_abundance_percent": 1.07, "tests_on_radicals": {"with s-like spin": {"all_electron_a_in_HSE06_MHz": 288, "VASP's_error_percent": {"HSE06": 1, "r²SCAN": 9, "PBEsol": 5}}, "with pure p spin": {"all_electron_a_in_HSE06_MHz": 83.2, "VASP's_error_percent": {"HSE06": 5, "r²SCAN": 40, "PBEsol": 19}}, "VASP's_error_in_b_in_HSE06_percent": 3}}, "²⁷Al": {"I": "5/2", "γ/2π_MHz/T": 11.103, "Q_barn": 0.1466, "natural_abundance_percent": 100.0, "tests_on_radicals": {"with s-like spin": {"all_electron_a_in_HSE06_MHz": 640, "VASP's_error_percent": {"HSE06": -1, "r²SCAN": -5, "PBEsol": 0}}, "with pure p spin": {"all_electron_a_in_HSE06_MHz": -118, "VASP's_error_percent": {"HSE06": 4, "r²SCAN": 11, "PBEsol": -4}}, "VASP's_error_in_b_in_HSE06_percent": 0}}, "¹⁷O": {"I": "5/2", "γ/2π_MHz/T": -5.774, "Q_barn": -0.0256, "natural_abundance_percent": 0.038, "tests_on_radicals": {"with s-like spin": {"all_electron_a_in_HSE06_MHz": -275, "VASP's_error_percent": {"HSE06": 3, "r²SCAN": 15, "PBEsol": 6}}, "with pure p spin": {"all_electron_a_in_HSE06_MHz": -58.8, "VASP's_error_percent": {"HSE06": 5, "r²SCAN": 69, "PBEsol": 19}}, "VASP's_error_in_b_in_HSE06_percent": 2}}, "¹⁷⁷Hf": {"I": "7/2", "γ/2π_MHz/T": 1.728, "Q_barn": 3.37, "natural_abundance_percent": 18.6, "tests_on_radicals": {"with pure d spin": "none", "with s-like spin": {"all_electron_a_in_HSE06_MHz": 511, "VASP's_error_percent": {"HSE06": 10, "r²SCAN": 10, "PBEsol": 12}}, "VASP's_error_in_b_in_HSE06_percent": -7}}, "⁹¹Zr": {"I": "5/2", "γ/2π_MHz/T": -3.975, "Q_barn": -0.176, "natural_abundance_percent": 11.22, "tests_on_radicals": {"with pure d spin": {"all_electron_a_in_HSE06_MHz": 241, "VASP's_error_percent": {"HSE06": 16, "r²SCAN": 58}}, "with s-like spin": {"all_electron_a_in_HSE06_MHz": -255, "VASP's_error_percent": {"HSE06": -12, "r²SCAN": -9, "PBEsol": -10}}, "VASP's_error_in_b_in_HSE06_percent": 0}}}, "about_the_shells": "No symmetry was imposed on the runs. The approximate point group has those of the crystal's operations that keep the nearby atoms within 0.07 Å (0.2 Å in a flexible network, if its bonds match), and the main spins and their couplings within 15%, in HSE06 or on a mesh if one was run. Spins and tensors are averaged over it, since the supercell and its k-point often have less symmetry than the defect. Where they split like nuclei by more than that, the group found is too low. A shell is the nuclei of one element that lie about as far from the defect's middle and whose principal values match within about 5% of the largest, by symmetry or by chance. Its values are their mean, and its place, neighbours and axis are those of one of them. Only the defect's own atoms, those with the most spin and the most strongly coupled are given, and none that lies nearly as close to the defect's image in the next cell. The values are for one frozen structure, whose spin can be gathered on fewer atoms than ESR finds. A real centre that hops or tunnels between like distortions shows their average, and one on another of the host's sites may differ.", "approximate_point_group": "C1", "shells": [{"nucleus": "¹³C", "count": 1, "role": "the defect's own and the one with the most spin in HSE06", "place_Å": "0.34 0.29 -0.49", "neighbours": "1 O at 1.47 Å, 1 Al at 1.93 Å and 1 Zr at 2.31 Å", "spin_on_each_atom": {"HSE06": 0.753, "DD-PBE0": 0.746, "r²SCAN": 0.748, "PBEsol": 0.693}, "spin_in_its_sphere_in_HSE06": {"s": 0.024, "p": 0.364}, "isotropic_a_MHz": {"HSE06": 81.9, "DD-PBE0": 78.7, "r²SCAN": 152, "PBEsol": 64.8}, "core's_part_of_a_in_HSE06_MHz": -77.5, "axial_b_MHz": {"HSE06": 67.4, "DD-PBE0": 67.1, "r²SCAN": 69.5, "PBEsol": 61.5}, "principal_values_in_HSE06_MHz": [217, 17.5, 11.5], "axis_of_b_in_HSE06": "0.08 0.70 0.71"}, {"nucleus": "²⁷Al", "count": 1, "role": "the defect's own", "place_Å": "0.26 -1.01 0.93", "from_the_nearest_atom_with_the_most_spin_Å": 1.93, "neighbours": "3 O at 1.77 to 1.85 Å and 1 C at 1.93 Å", "spin_on_each_atom": {"HSE06": 0.012, "DD-PBE0": 0.012, "r²SCAN": 0.009, "PBEsol": 0.013}, "spin_in_its_sphere_in_HSE06": {"s": -0.005, "p": -0.001, "d": 0.005}, "isotropic_a_MHz": {"HSE06": -48.6, "DD-PBE0": -47.2, "r²SCAN": -52.7, "PBEsol": -42.3}, "axial_b_MHz": {"HSE06": 1.85, "DD-PBE0": 1.83, "r²SCAN": 1.87, "PBEsol": 1.7}, "principal_values_in_HSE06_MHz": [-51.4, -49.5, -44.9], "axis_of_b_in_HSE06": "-0.12 0.70 0.71", "quadrupole_coupling_eQVzz/h_MHz": {"HSE06": -19.3, "DD-PBE0": -19.2, "r²SCAN": -18.6, "PBEsol": -18.3}, "η_in_HSE06": 0.55}, {"nucleus": "¹⁷O", "count": 1, "place_Å": "1.80 0.30 -0.64", "from_the_nearest_atom_with_the_most_spin_Å": 1.47, "neighbours": "1 C at 1.47 Å, 1 Hf at 2.11 Å and 2 Zr at 2.25 to 2.78 Å", "spin_on_each_atom": {"HSE06": 0.064, "DD-PBE0": 0.065, "r²SCAN": 0.067, "PBEsol": 0.069}, "spin_in_its_sphere_in_HSE06": {"s": 0.001, "p": 0.039}, "isotropic_a_MHz": {"HSE06": -5.64, "DD-PBE0": -5.05, "r²SCAN": -17.3, "PBEsol": -0.77}, "core's_part_of_a_in_HSE06_MHz": 7.59, "axial_b_MHz": {"HSE06": -10.8, "DD-PBE0": -10.9, "r²SCAN": -10.1, "PBEsol": -11.1}, "principal_values_in_HSE06_MHz": [-27.3, 6.25, 4.1], "axis_of_b_in_HSE06": "0.14 0.70 0.70", "quadrupole_coupling_eQVzz/h_MHz": {"HSE06": -7.25, "DD-PBE0": -7.2, "r²SCAN": -7.2, "PBEsol": -6.73}, "η_in_HSE06": 0.61}, {"nucleus": "¹⁷⁷Hf", "count": 1, "place_Å": "2.95 1.82 0.28", "from_the_nearest_atom_with_the_most_spin_Å": 3.11, "neighbours": "7 O at 2.09 to 2.28 Å", "spin_on_each_atom": {"HSE06": 0.007, "DD-PBE0": 0.007, "r²SCAN": 0.008, "PBEsol": 0.009}, "spin_in_its_sphere_in_HSE06": {"s": 0.001, "p": 0.001, "d": 0.007}, "isotropic_a_MHz": {"HSE06": 23.0, "DD-PBE0": 23.6, "r²SCAN": 23.6, "PBEsol": 27.1}, "axial_b_MHz": {"HSE06": 1.14, "DD-PBE0": 1.17, "r²SCAN": 1.03, "PBEsol": 1.36}, "principal_values_in_HSE06_MHz": [25.3, 21.9, 21.8], "axis_of_b_in_HSE06": "0.46 0.71 0.53"}, {"nucleus": "¹⁷O", "count": 1, "place_Å": "0.90 0.06 -3.17", "from_the_nearest_atom_with_the_most_spin_Å": 2.74, "neighbours": "2 Zr at 2.03 to 2.15 Å and 1 Hf at 2.07 Å", "spin_on_each_atom": {"HSE06": 0.029, "DD-PBE0": 0.03, "r²SCAN": 0.031, "PBEsol": 0.035}, "spin_in_its_sphere_in_HSE06": {"s": 0.001, "p": 0.021}, "isotropic_a_MHz": {"HSE06": -10.7, "DD-PBE0": -10.5, "r²SCAN": -12.7, "PBEsol": -9.51}, "core's_part_of_a_in_HSE06_MHz": 3.45, "axial_b_MHz": {"HSE06": -4.45, "DD-PBE0": -4.52, "r²SCAN": -4.84, "PBEsol": -4.96}, "principal_values_in_HSE06_MHz": [-19.6, -6.38, -6.21], "axis_of_b_in_HSE06": "-0.37 -0.39 0.84", "quadrupole_coupling_eQVzz/h_MHz": {"HSE06": 1.46, "DD-PBE0": 1.41, "r²SCAN": 1.29, "PBEsol": 1.18}, "η_in_HSE06": 0.37}, {"nucleus": "⁹¹Zr", "count": 1, "place_Å": "2.56 -1.01 -2.31", "from_the_nearest_atom_with_the_most_spin_Å": 3.15, "neighbours": "7 O at 2.09 to 2.26 Å", "spin_on_each_atom": {"HSE06": 0.009, "DD-PBE0": 0.009, "r²SCAN": 0.01, "PBEsol": 0.012}, "spin_in_its_sphere_in_HSE06": {"s": 0.003, "p": 0.001, "d": 0.006}, "isotropic_a_MHz": {"HSE06": -13.0, "DD-PBE0": -13.4, "r²SCAN": -12.2, "PBEsol": -15.3}, "axial_b_MHz": {"HSE06": -1.52, "DD-PBE0": -1.56, "r²SCAN": -1.42, "PBEsol": -1.86}, "principal_values_in_HSE06_MHz": [-16.1, -11.7, -11.4], "axis_of_b_in_HSE06": "-0.28 0.61 0.74", "quadrupole_coupling_eQVzz/h_MHz": {"HSE06": -37.4, "DD-PBE0": -37.4, "r²SCAN": -36.9, "PBEsol": -37.7}, "η_in_HSE06": 0.73}, {"nucleus": "⁹¹Zr", "count": 1, "place_Å": "0.07 1.70 -2.31", "from_the_nearest_atom_with_the_most_spin_Å": 2.31, "neighbours": "7 O at 2.03 to 2.78 Å and 1 C at 2.31 Å", "spin_on_each_atom": {"HSE06": 0.001, "DD-PBE0": 0.002, "r²SCAN": -0.002, "PBEsol": 0.008}, "spin_in_its_sphere_in_HSE06": {"s": -0.003, "d": -0.003, "f": 0.001}, "isotropic_a_MHz": {"HSE06": 13.7, "DD-PBE0": 13.0, "r²SCAN": 14.9, "PBEsol": 11.0}, "axial_b_MHz": {"HSE06": -0.7, "DD-PBE0": -0.72, "r²SCAN": -0.66, "PBEsol": -0.87}, "principal_values_in_HSE06_MHz": [15.0, 13.9, 12.3], "quadrupole_coupling_eQVzz/h_MHz": {"HSE06": 24.0, "DD-PBE0": 23.9, "r²SCAN": 23.5, "PBEsol": 23.4}, "η_in_HSE06": 0.27}, {"nucleus": "¹⁷O", "count": 1, "place_Å": "-1.43 -2.13 -1.08", "from_the_nearest_atom_with_the_most_spin_Å": 3.06, "neighbours": "1 Hf at 2.03 Å and 2 Zr at 2.04 to 2.13 Å", "spin_on_each_atom": {"HSE06": 0.016, "DD-PBE0": 0.017, "r²SCAN": 0.017, "PBEsol": 0.018}, "spin_in_its_sphere_in_HSE06": {"s": 0.001, "p": 0.008}, "isotropic_a_MHz": {"HSE06": -10.1, "DD-PBE0": -10.1, "r²SCAN": -11.1, "PBEsol": -9.87}, "core's_part_of_a_in_HSE06_MHz": 1.28, "axial_b_MHz": {"HSE06": -1.95, "DD-PBE0": -1.97, "r²SCAN": -2.11, "PBEsol": -2.06}, "principal_values_in_HSE06_MHz": [-14.0, -8.21, -8.18], "axis_of_b_in_HSE06": "0.68 0.72 0.14", "quadrupole_coupling_eQVzz/h_MHz": {"HSE06": -0.66, "DD-PBE0": -0.68, "r²SCAN": -0.75, "PBEsol": -0.79}, "η_in_HSE06": 0.74}], "agreement_between_methods": {"about": "Each is against HSE06. The overlap is 1 − Σ|s − s′|/Σ(|s| + |s′|) over all atoms, and is 1 where their spins are the same. The counts and the mean are over the shells above that have a principal value of 5 MHz or more in HSE06, and the mean is of the changes' sizes, in the principal value whose axis lies nearest to that of HSE06's largest. DD-PBE0 has nearly HSE06's share of exact exchange in this host, so their agreement is little test.", "DD-PBE0": {"overlap_of_the_atoms'_spins": 0.99, "shells_with_the_same_sign_of_a": "8 of 8", "same_strongest_shell": true, "mean_change_in_the_largest_principal_value_percent": 2}, "r²SCAN": {"overlap_of_the_atoms'_spins": 0.99, "shells_with_the_same_sign_of_a": "8 of 8", "same_strongest_shell": true, "mean_change_in_the_largest_principal_value_percent": 15}, "PBEsol": {"overlap_of_the_atoms'_spins": 0.94, "shells_with_the_same_sign_of_a": "8 of 8", "same_strongest_shell": true, "mean_change_in_the_largest_principal_value_percent": 12}}, "host_crystal": {"space_group": "Pc", "primitive_cell_Å": ["0.0000 5.0511 0.0000", "-0.0077 0.0000 5.0781", "5.2654 0.0000 -0.0080"], "supercell_matrix": [[-2, 1, -1], [1, -2, -1], [-1, -2, 1]], "nearest_image_Å": 12.5}, "run_times": ["a rough start in PBEsol or PBEsol+U, an HSE06 relaxation, and the couplings in HSE06 and then in the three other methods, in VASP (144 atoms): 13,385 s on 16 vCPUs (AMD EPYC)."]}